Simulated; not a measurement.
{"formula": "K3Pm2TbTe6", "space_group": "C2/m", "property": "band gap", "method": {"name": "HSE06, without phonons or spin–orbit coupling, but for the values that name the coupling", "program": "our DFT code", "known_error": "In our tests on six semiconductors with 4f electrons in the core, HSE06's gap was narrower than the measured one, mostly an edge of absorption, by 0.35 eV on average and by up to 0.6."}, "notes": ["HSE06's band edges were sought on its k-mesh, at points where the ground state's bands lie at or near their edges, and where its own levels pointed to a narrower gap. So a place that symmetry doesn't fix is usually taken from those bands, and is only rough.", "Real 4f levels can lie within the gap, and absorb light below it.", "Coordinates of k are in the reciprocal axes of the conventional cell.", "The remaining notes are on the crystal's structure and ground state.", "Pm and Tb are calculated as trivalent, with their 4f electrons held in the core, so those moments and levels are left out. Their PAW files are pslibrary's, regenerated with an added f projector that was set by agreement with VASP.", "The ground state's values with spin–orbit coupling are our DFT code's without it, plus the changes that VASP finds in r²SCAN, since our DFT code can't add it with our PAW files that hold 4f electrons in the core."], "caution": "The crystal's structure or ground state is in some doubt; see the notes after the results.", "structure": {"cell": {"a": 7.84, "b": 13.58, "c": 8.518, "beta": 107.87}, "sites": [["K", "2a", 0, 0, 0], ["K", "4g", 0, 0.3316, 0], ["Pm", "4h", 0, 0.1664, 0.5], ["Tb", "2d", 0, 0.5, 0.5], ["Te", "4i", 0.2438, 0, 0.7159], ["Te", "8j", 0.2358, 0.3358, 0.7152]], "relaxed_in": "r²SCAN+rVV10", "starting_structure": "a calculated one from the Alexandria database"}, "values": {"band_gap_eV": 1.87, "gap_type": "indirect", "valence_top_at": "Γ", "conduction_bottom_at": "zone-boundary point k = (0, 1, 0)", "least_direct_gap_eV": 2.49, "least_direct_gap_at": "near k = (0, 0.84, 0)", "band_gap_with_spin_orbit_eV": 1.58, "least_direct_gap_with_spin_orbit_eV": 2.37}, "ground_state": {"method": "r²SCAN+rVV10", "program": "our DFT code", "energy_above_hull_meV_per_atom": 1, "band_gap_eV": 1.51, "band_gap_with_spin_orbit_eV": 1.21, "magnetic_order_without_4f_moments": "none"}, "notes_on_the_results": {"notes": ["The gap with spin–orbit coupling is HSE06's, less the 0.29 eV that the coupling takes from the gap in VASP's r²SCAN on this structure. That is only an estimate, and may be too wide, since VASP's band edges weren't searched for. The least direct gap with it is estimated in the same way. The coupling can't be added in our DFT code, since our PAW files with 4f electrons in the core are only scalar-relativistic.", "The remaining notes are on the crystal's structure and ground state.", "The ground state's band edges weren't searched for again with spin–orbit coupling, so its gap with that may be too wide."]}, "run_times": {"this_property": ["Our DFT code, HSE06 single point with band energies (12 atoms, 3×3×3 k-mesh, bands at 8 k-points): 4.8 min on 16 vCPUs (Intel Xeon)."]}}